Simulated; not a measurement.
{"formula": "MgZn3O4", "space_group": "Cm", "property": "point defect", "of": {"defect": "Al on Zn's site", "site": ["Zn", "2a", 0.7481, 0, 0.4147]}, "method": {"name": "r²SCAN supercell at one k-point, searched from several starting structures in PBEsol, relaxed in VASP, given its energies by single points in our DFT code, corrected for its size, and set against HSE06's band edges", "program": "VASP 6.6.1 for the supercells' structures, with our DFT code for their energies, our DFT code for the band edges and the permittivity, and pydefect 0.10.1 for the correction", "known_error": "Twenty donors' levels were 0.15 eV from measured ones on average, but the seven deeper than 0.1 eV were 0.4 off and the worst 1.4; formation energies were 0.5 eV off for Schottky and Frenkel pairs, nearly all in halides, and a like calculation of neutral oxygen vacancies was 0.8 eV off. All those tests but the oxygen vacancies' had VASP's energies for the supercells, and not our DFT code's. The cells weren't relaxed again in our DFT code, which would usually change the energies only slightly."}, "notes": ["The remaining notes are on the crystal's structure and ground state.", "The gap of an oxide of Zn, Cd, In or tetravalent Sn in r²SCAN is often half the real one."], "caution": "Some of these results are doubtful; see the notes after them.", "structure": {"cell": {"a": 11.784, "b": 3.25, "c": 5.609, "beta": 118.43}, "sites": [["Mg", "2a", 0, 0, 0], ["Zn", "2a", 0.2474, 0, 0.9094], ["Zn", "2a", 0.4985, 0, 0.495], ["Zn", "2a", 0.7481, 0, 0.4147], ["O", "2a", 0.0565, 0, 0.7219], ["O", "2a", 0.3064, 0, 0.3042], ["O", "2a", 0.5571, 0, 0.2204], ["O", "2a", 0.8096, 0, 0.8084]], "relaxed_in": "r²SCAN", "starting_structure": "a calculated one from the Materials Project"}, "values": {"host_band_gap_eV": 3.08, "stable_charges": [1, 0], "further_charges_may_be_stable": true, "transition_levels": [{"charges": "+1/0", "above_valence_band_eV": 3.02, "below_conduction_band_eV": 0.05, "kind": "shallow donor"}], "formation_energy_with_fermi_level_at_valence_band_top_eV": {"+1": -2.47, "0": 0.55}, "formation_energy_with_fermi_level_in_mid_gap_eV": -0.93, "growth_for_these_energies": {"favours_the_defect": "most", "chemical_potentials_from_elements_at_0_K_eV": {"Al": -3.59, "Zn": 0.0}, "in_equilibrium_with": ["the phases into which the crystal would decompose, in its place", "elemental Zn", "solid MgO from the Materials Project", "solid ZnAl₂O₄ from the Materials Project"]}}, "ground_state": {"method": "r²SCAN", "program": "our DFT code", "energy_above_hull_meV_per_atom": 25, "magnetic_order": "none"}, "notes_on_the_results": {"notes": ["Charges from +1 to −1 were calculated, in a supercell of 72 atoms whose images lie 9.8 Å apart. There, at one mean-value k-point, away from Γ, VASP relaxed ten defect structures with PBEsol, and then, with r²SCAN, the best at each charge that the defect held. A relaxation stops, often at its first step in the second functional, once it is predicted to gain under 4 meV more in the first or 8 meV in the second, and that gain is counted. One that runs out of steps may have up to 50 meV left. The size correction (after Kumagai and Oba) uses a static permittivity of 7.6 to 8.6 by axis. Of three sites it is on the one that is lowest at a charge of +1, by 0.02 and 0.03 eV in PBEsol. Its other charges were started only there, and on another site its levels may differ.", "Aligned by the mean electrostatic potential, HSE06's valence-band top lies 0.92 eV below r²SCAN's, and its conduction-band bottom 0.34 eV above r²SCAN's, whose gap is 1.81 eV with the supercell's settings. Unless it is said below, a deep level stays put while those edges move, so its depth changes by that edge's shift.", "The formation energies and levels are from single points in our DFT code with r²SCAN, at the same k-point, on the structures that VASP relaxed: the perfect cell's and the defect's at a charge of +1. The elements' energies are our DFT code's too, as the chemical potentials are. The structures, the spins, the orbitals that decide which states count and the band masses are VASP's. So are r²SCAN's own gap and band edges above.", "The level (+1/0) is shallow: no deeper state of its electron was found by a search that began in PBEsol, and a hydrogen-like model with a calculated band mass of 0.25 free-electron masses binds it by roughly 0.054 eV.", "At a charge of +1, it has 4 O at 1.79 Å, where Zn had 4 O at 1.97 Å.", "These energies put the crystal 25 meV per atom above its competing phases of other formulas, which is within the functional's error, so it is taken as level with them, which narrows the chemical potentials' range or fixes them.", "At a charge of −1 the extra electrons spread widely from each of the search's usual starting structures that settled in PBEsol, whose conduction band lies too low. So four distorted starting structures were relaxed again at a k-point where that band lies 0.98 eV higher. None gave a settled structure with those electrons localised in the gap. A DX centre isn't ruled out.", "O₂ is taken as no richer than at 1000 K and 1 bar, and all else is at 0 K. With the Fermi level less than 2.47 eV above the valence-band top its energy is below zero, so it would form until it had pushed the Fermi level back.", "Only the nearest neighbours are listed, so longer bonds may be left out. HSE06 often makes so wide a gap too narrow, by a few tenths of an eV or, in the widest, by over 2 eV, so levels may lie further from one edge or both than is given, and one just inside the true gap may be missed. The edges' error also passes into the formation energies of charged states, and of those with a shallow or localised carrier."]}, "run_times": {"this_property": ["Our DFT code, r²SCAN single point, 3 runs: from 5 s (8 atoms, 96 k-points) to 27 s (72 atoms, 1 k-point) on 4 vCPUs, summing to 55 s.", "Our DFT code, HSE06 single point with band energies (8 atoms, 108 k-points, bands at 1 k-point): 26 s on 16 vCPUs (AMD EPYC).", "Our DFT code, r²SCAN single point with band energies (8 atoms, 225 k-points, bands at 4 k-points): 7 s on 4 vCPUs (Intel Xeon 6975P-C).", "Our DFT code, r²SCAN DFPT Γ-point phonons, permittivity and Born charges with their ground state (8 atoms, 160 k-points, further k-points of its own for the field's response): 1.8 min on 4 vCPUs (AMD EPYC 9R45).", "pydefect, finite-size charge corrections, 9 runs: 2 to 3 s each on 4 vCPUs (AMD EPYC), summing to 22 s.", "Its runs, timed or not, include those on the perfect crystal, and any on an element, but not those behind its hull of competing phases."]}}